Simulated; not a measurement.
{"formula": "BaLaAuSeS2", "space_group": "Cmcm", "property": "doping limits", "method": {"name": "r²SCAN+rVV10 supercells of the charged native defects, at one k-point, corrected for their size, and set against HSE06's band edges", "program": "VASP 6.6.1, with our DFT code for the band edges and the permittivity, and pydefect 0.10.1 for the correction", "known_error": "Where two crystals' limits differed by 0.75 eV or more, the one with the lower value had reached the higher measured carrier density in 26 of 26 p-type pairs, mostly against three oxides, and 36 of 47 n-type ones, and in wide gaps the limits can be too hopeful by 0.7 eV or more."}, "notes": ["A limit is the Fermi level at which the first of these native defects costs nothing, and says nothing of whether a dopant dissolves or is shallow.", "The remaining notes are on the crystal's structure and ground state.", "The gap in r²SCAN+rVV10 is typically 20 to 30% too narrow, by our tests."], "structure": {"cell": {"a": 4.231, "b": 13.939, "c": 10.941}, "sites": [["Ba", "4c", 0, 0.2414, 0.25], ["La", "4a", 0, 0, 0], ["Au", "4c", 0, 0.5334, 0.25], ["Se", "4c", 0, 0.9139, 0.25], ["S", "8f", 0, 0.3636, 0.5637]], "relaxed_in": "r²SCAN+rVV10", "starting_structure": "a calculated one from the Open Quantum Materials Database"}, "values": {"host_band_gap_eV": 2.43, "p_type_limit_above_valence_band_eV": 0.09, "n_type_limit_below_conduction_band_eV": 1.21, "growth_for_these_limits": "the best for each doping"}, "ground_state": {"method": "r²SCAN+rVV10", "program": "our DFT code", "energy_above_hull_meV_per_atom": 44, "magnetic_order": "none"}, "notes_on_the_results": {"notes": ["The limits are from vacancies of Ba, La, Au, Se and S; interstitial Ba, La, Au, Se and S; the antisites S on Ba, S on La, S on Au, Se on Ba, Se on La, Se on Au, Ba on S, Ba on Se, Ba on Au, La on S, La on Se, La on Ba, La on Au, Au on S, Au on Se, Au on Ba, Ba on La and Au on La. Net charges are in brackets, with any spin. With its electrons paired, each is taken at its usual charges, or, if it has none, at growing charges of both signs, up to one that is too great for it, and beyond 4 only as far as its ions' full charges lead. Unpaired electrons are tried where one of those states has a level for them. A listed state needn't be the defect's stable one anywhere in the gap, and at a high charge may include carriers that the host traps beside it. The supercell has 60 atoms, and its images lie 10.9 Å apart. There, at one mean-value k-point, away from Γ, VASP relaxed 184 defect structures with PBEsol, and then, with r²SCAN+rVV10, each defect's best at each charge that it held. A relaxation stops, often at its first step in the second functional, once it is predicted to gain under 4 meV more in the first or 8 meV in the second, and that gain is counted. One that runs out of steps may have up to 50 meV left. The size correction (after Kumagai and Oba) uses a static permittivity of 12.2 to 19.1 by axis.", "Aligned by the mean electrostatic potential, HSE06's valence-band top lies 0.32 eV below r²SCAN+rVV10's, and its conduction-band bottom 0.15 eV above r²SCAN+rVV10's, whose gap is 1.95 eV with the supercell's settings. These values leave out spin–orbit coupling, which narrows the ground state's gap by 0.02 eV. In compounds of Au, HSE06's gap may err either way, and the limits with it, which we haven't checked. The chemical potentials are bounded by the crystal's competing phases, calculated in our DFT code with r²SCAN+rVV10 at 0 K. Any lower form of its own formula is ignored. These energies put the crystal 44 meV per atom above its competing phases of other formulas, so it is taken as level with them, which narrows the chemical potentials' range or fixes them.", "p-type limit: 0.09 eV, counted from the valence-band top into the gap. With the Fermi level there, La on Ba (+) costs nothing. By HSE06's edges that is too near the edge to tell whether p-type doping is hindered. This is with chemical potentials, counted from the elements at 0 K, of −4.57 eV for Ba, −5.80 eV for La, 0.00 eV for Au, −0.22 eV for Se and −0.38 eV for S, in equilibrium with elemental Au, solid BaSe from the Materials Project, solid LaS₂ from the Materials Project, solid BaAu₂S₂ and solid LaSeS from the Materials Project.", "In that growth, with the Fermi level at the valence-band top, the formation energies, in the order in which the donors would pin it, are −0.09 eV for La on Ba (+), −0.07 eV for interstitial Au (+), 1.37 eV for interstitial La (3+), 0.95 eV for the S vacancy (2+), 1.60 eV for Se on Au (3+), 1.08 eV for the Se vacancy (2+), 1.92 eV for S on Au (3+), 1.32 eV for Se on Au (2+, spin 1/2), 2.74 eV for Ba on S (4+), 1.43 eV for S on Au (2+, spin 1/2), 1.66 eV for interstitial Ba (2+), 4.19 eV for La on S (5+), 1.76 eV for Se on Ba (2+), 2.78 eV for Ba on S (3+, spin 1/2), 3.06 eV for La on S (3+), 1.04 eV for S on Au (+), 5.30 eV for La on Se (5+), 4.28 eV for Ba on Se (4+), 2.17 eV for La on Au (2+), 1.11 eV for Se on Au (+), 1.18 eV for Au on S (+), 1.22 eV for Au on Se (+), 2.69 eV for Ba on S (2+), 4.08 eV for La on Se (3+), 1.48 eV for Au on Ba (+), 3.07 eV for interstitial La (2+, spin 1/2), 4.61 eV for Ba on Se (3+, spin 1/2), 1.71 eV for the S vacancy (+, spin 1/2), 1.81 eV for Se on La (+), 1.94 eV for Se on Ba (+, spin 1/2), 1.96 eV for the Se vacancy (+, spin 1/2), 4.33 eV for Ba on Se (2+), 4.58 eV for La on S (2+, spin 1/2), 2.44 eV for S on La (+), 5.33 eV for La on Se (2+, spin 1/2), 3.17 eV for Ba on Au (+), 3.97 eV for La on Au (+, spin 1/2), 5.96 eV for Ba on Se (+, spin 1/2), 6.13 eV for La on S (+) and 6.54 eV for La on Se (+). Where a defect costs more at a greater charge, by these energies it never takes that charge with the Fermi level in the gap. La on Ba (+) has 6 S at 3.05 to 3.87 Å, 2 Se at 3.12 Å and 2 Au at 3.48 Å, where Ba had 2 Se at 3.20 Å, 6 S at 3.28 to 3.83 Å and 2 Au at 3.59 Å.", "n-type limit: 1.21 eV, counted from the conduction-band bottom into the gap. With the Fermi level there, the Au vacancy (−) costs nothing. This is with chemical potentials, counted from the elements at 0 K, of −4.50 eV for Ba, −5.72 eV for La, 0.00 eV for Au, −0.29 eV for Se and −0.41 eV for S, in equilibrium with elemental Au, solid BaSe from the Materials Project, solid LaS₂ from the Materials Project, solid BaAu₂S₂ and solid La₂S₃ from the Materials Project.", "In that growth, with the Fermi level at the conduction-band bottom, the formation energies, in the order in which the acceptors would pin it, are −1.21 eV for the Au vacancy (−), −1.90 eV for the Ba vacancy (2−), −0.90 eV for Ba on La (−), −2.38 eV for the La vacancy (3−), −0.74 eV for S on Au (−), −1.90 eV for Se on La (3−), −0.56 eV for Se on Au (−), −2.16 eV for Se on Ba (4−), −1.60 eV for S on La (3−), −1.05 eV for Au on La (2−), −1.32 eV for Se on Ba (3−, spin 1/2), −1.29 eV for S on Au (3−), −1.25 eV for Se on Au (3−), −0.78 eV for the La vacancy (2−, spin 1/2), −1.48 eV for Se on La (4−, spin 1/2), −1.74 eV for Se on La (5−), −1.27 eV for S on La (4−, spin 1/2), −0.60 eV for S on Au (2−, spin 1/2), −0.56 eV for Se on La (2−, spin 1/2), −0.28 eV for Au on Ba (−), −1.35 eV for S on La (5−), −0.54 eV for S on La (2−, spin 1/2), −0.50 eV for S on Ba (2−), −0.47 eV for Se on Ba (2−), −0.44 eV for Se on Au (2−, spin 1/2), −0.61 eV for S on Au (4−, spin 1/2), −0.58 eV for S on Ba (4−), 0.45 eV for interstitial S (2−), 0.91 eV for interstitial Se (2−), 0.59 eV for Au on La (−, spin 1/2), 1.90 eV for Au on Se (3−), 1.36 eV for the Se vacancy (2−), 0.97 eV for Se on La (−), 2.00 eV for Au on Se (2−, spin 1/2), 1.05 eV for Se on Ba (−, spin 1/2), 1.07 eV for interstitial S (−, spin 1/2), 1.22 eV for S on Ba (−, spin 1/2), 1.25 eV for S on La (−), 1.74 eV for the Se vacancy (−, spin 1/2), 7.77 eV for Ba on Se (4−), 1.96 eV for Au on S (−), 2.30 eV for Au on Se (−), 7.30 eV for Ba on Se (3−, spin 1/2), 7.85 eV for La on Se (3−), 7.31 eV for Ba on Se (2−), 7.37 eV for La on S (2−, spin 1/2), 8.23 eV for La on Se (2−, spin 1/2), 6.98 eV for Ba on Se (−, spin 1/2), 7.27 eV for La on S (−) and 7.81 eV for La on Se (−). Where a defect costs more at a greater charge, by these energies it never takes that charge with the Fermi level in the gap. For La on S (3−) there is only a rough estimate from PBEsol, by which it would pin the Fermi level later. Around the Au vacancy (−), its 2 nearest S (at first 2.49 Å away) move by under 0.05 Å on average, and its 2 nearest Se (at first 2.69 Å away) move about 0.05 Å inwards.", "Interstitial Au (3+), interstitial Au (2+), S on Ba (2+), S on Ba (+), S on La (3+), S on La (2+), Se on Ba (4+), Se on Ba (3+), Se on La (3+), Se on La (2+), La on S (4+), La on Se (4+), Au on S (3+), Au on S (2+), Au on Se (3+) and Au on Se (2+) are left out, since each doesn't hold that charge here, and takes electrons from the valence band or from distant atoms. The S vacancy (2−), the S vacancy (−), interstitial Se (−), S on Ba (3−), Ba on S (2−), Ba on S (−), Au on S (3−) and Au on S (2−) are left out, since each doesn't hold that charge here, and gives electrons to the conduction band or to distant atoms. Whether a defect holds a charge was tested only in PBEsol or r²SCAN, so a state that is left out might be held with the Fermi level between r²SCAN's band edge and HSE06's. The p-type limit lies beyond r²SCAN's own band edge, so such a state could pin the Fermi level sooner. A hole or an electron in a wide orbital that is made of a band's own states is taken to move with that band's edge from r²SCAN to HSE06. The formation energies above include that change, which is 0.15 eV for S on Au (4−, spin 1/2), 0.31 eV for Ba on Se (2−), 0.31 eV for Ba on Se (4−), 0.15 eV for Ba on Se (3−, spin 1/2), 0.15 eV for La on S (2−, spin 1/2) and 0.31 eV for La on Se (2−, spin 1/2)."]}, "run_times": {"this_property": ["Our DFT code, r²SCAN single point, 2 runs (12 atoms): 14 s (48 k-points) and 22 s (144 k-points) on 4 vCPUs (AMD EPYC).", "Our DFT code, r²SCAN single point with band energies (12 atoms, 48 k-points, bands at 52 k-points): 9 s on 16 vCPUs (AMD EPYC).", "Our DFT code, r²SCAN single point with band energies, 2 runs (12 atoms, 48 k-points, bands at 8 k-points): 10 to 19 s each on 4 vCPUs (AMD EPYC).", "Our DFT code, HSE06 single point with band energies (12 atoms, 48 k-points, bands at 2 k-points): 3.4 min on 16 vCPUs (AMD EPYC).", "Our DFT code, r²SCAN single point with band energies (12 atoms, 81 k-points, bands at 4 k-points): 12 s on 4 vCPUs (AMD EPYC).", "Our DFT code, r²SCAN DFPT Γ-point phonons, permittivity and Born charges with their ground state (12 atoms, 81 k-points, further k-points of its own for the field's response): 57 s on 16 vCPUs (AMD EPYC).", "pydefect, finite-size charge corrections, 277 runs: 2 to 4 s each on 4 vCPUs, summing to 11 min.", "Its runs, timed or not, include those on the perfect crystal, and any on an element, but not those behind its hull of competing phases."]}}